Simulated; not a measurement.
{"formula": "ScMn5Pt6", "space_group": "Cmmm", "property": "Bader charges", "method": {"name": "r²SCAN, with Bader's analysis of the density", "program": "our DFT code", "known_error": "In our tests on over 100 crystals, our DFT code's and VASP's mean charges of an element differed by 0.01 e in the median, and by about 0.3 e at most, in perchlorates, where our DFT code's match a calculation with all the electrons."}, "notes": ["Sites are numbered by element in the order of the structure's list, and are given only where an element's atoms differ by 0.05 e or more.", "A Bader charge is not an oxidation state: in a salt it's usually smaller, and in an alloy it also counts how the atoms share the space.", "Our own script averages the atoms' charges, and gives any maximum of the density on a bond between two like atoms of a non-metal or metalloid to those atoms.", "Electrons between the atoms, as in an electride, count as an atom's unless the density has a maximum there.", "The values leave out spin–orbit coupling.", "The remaining notes are on the crystal's structure and ground state.", "r²SCAN can give a metal moments that are too large, or that the real one lacks, and can choose the wrong order.", "r²SCAN's large moments on Mn made several metals' volumes over 5% too large in our tests."], "values": {"mean_charges_e": {"Sc": 1.66, "Mn": 0.93, "Pt": -1.05}, "charges_of_unlike_sites_e": {"Mn1": 0.96, "Mn2": 0.9, "Mn3": 0.95, "Pt1": -1.1, "Pt2": -1.03}, "mean_basin_volumes_Å3": {"Sc": 9.3, "Mn": 10.5, "Pt": 20.0}}, "structure": {"cell": {"a": 4.053, "b": 12.219, "c": 7.346}, "sites": [["Sc", "2a", 0, 0, 0], ["Mn", "2d", 0, 0, 0.5], ["Mn", "4i", 0, 0.3272, 0], ["Mn", "4j", 0, 0.3352, 0.5], ["Pt", "4l", 0, 0.5, 0.2515], ["Pt", "8n", 0, 0.1688, 0.2534]], "relaxed_in": "r²SCAN", "starting_structure": "a calculated one from the Alexandria database"}, "ground_state": {"method": "r²SCAN", "program": "our DFT code", "energy_above_hull_meV_per_atom": 21, "magnetic_order": "antiferromagnetic"}, "run_times": {"this_property": ["Our DFT code, r²SCAN single point with Bader charges (24 atoms, 240 k-points, spin-polarised): 89 s on 16 vCPUs (Intel Xeon)."]}}